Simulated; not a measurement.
{"formula": "Hf2TaSe6", "space_group": "C2/m", "property": "one free layer's structure and bands, and the energy to peel it off the crystal", "method": {"name": "r²SCAN+rVV10", "program": "dft", "known_error": "In our tests its exfoliation energies lay within the wide scatter of measurements for three crystals and 35% under the one measurement for a fourth, and of gapless layers only graphene has been compared, whose work function it put 0.3 eV too low."}, "notes": ["The layer's values leave out spin–orbit coupling.", "The shortest contact between the crystal's layers is Se–Se.", "The layer was relaxed with about 14 Å of vacuum between its images, keeping its symmetry, and wasn't tested for distortions or unstable vibrations. Its cell is converged to about 0.3% by its stress, with any steps made between relaxations in fixed cells.", "The space group and the ground state are the bulk crystal's, as are the sizes of the errors in the later notes, though their warnings about the method hold for the layer too."], "caution": "Some of these results are doubtful; see the notes after them.", "values": {"exfoliation_energy_meV_per_Å2": 18.8, "exfoliation_energy_meV_per_atom": 72, "exfoliation_energy_from_a_better_stacking_meV_per_Å2": 20.8, "layer_band_gap_eV": 0.0, "layer_states_at_fermi_level_per_eV_per_atom": 0.3, "layer_work_function_eV": 5.01, "layer_magnetic_order": "none", "layer_thickness_between_outermost_nuclei_Å": 3.2, "layer_strain_when_freed_percent": 0.0, "layer_spacing_in_the_crystal_Å": 6.36, "shortest_contact_between_layers_Å": 3.79}, "structure": {"free_layer": {"layer_group_in_its_standard_setting": "c2/m11", "cell": {"a": 3.651, "b": 9.69, "gamma": 100.86}, "columns": ["element", "x", "y", "height_Å"], "atoms": [["Hf", 0.6657, 0.3315, -0.01], ["Hf", 0.3343, 0.6685, 0.01], ["Ta", 0.0, 0.0, 0.0], ["Se", 0.2223, 0.4447, -1.601], ["Se", 0.8921, 0.7843, -1.588], ["Se", 0.5528, 0.1056, -1.577], ["Se", 0.4472, 0.8944, 1.577], ["Se", 0.1079, 0.2157, 1.588], ["Se", 0.7776, 0.5553, 1.601]], "relaxed_in": "r²SCAN+rVV10"}, "bulk_crystal": {"cell": {"a": 16.52, "b": 3.651, "c": 7.653, "beta": 106.65}, "sites": [["Hf", "4i", 0.3347, 0, 0.6682], ["Ta", "2a", 0, 0, 0], ["Se", "4i", 0.1636, 0, 0.0773], ["Se", "4i", 0.1662, 0, 0.5836], ["Se", "4i", 0.5026, 0, 0.7573]], "relaxed_in": "r²SCAN+rVV10", "starting_structure": "a calculated one from the Alexandria database"}}, "ground_state": {"method": "r²SCAN+rVV10", "program": "dft", "energy_above_hull_meV_per_atom": 45, "magnetic_order": "none"}, "notes_on_the_results": {"notes": ["By an estimate from runs of rigid layers, the crystal would gain 2.1 meV/Å² by sliding its layers to another stacking."]}, "run_times": {"this_property": ["r²SCAN+rVV10 single point, 13 runs (9 atoms): from 12 s (90 k-points, cell with vacuum) to 43 s (990 k-points) on 16 vCPUs (AMD EPYC), summing to 6.3 min.", "r²SCAN+rVV10 relaxation in a fixed cell, 4 runs (9 atoms, 90 k-points, cell with vacuum): from 17 s to 22 s (both of those: 4 steps) on 16 vCPUs (AMD EPYC), summing to 77 s.", "r²SCAN+rVV10 single point with band energies (9 atoms, 90 k-points, bands at 123 k-points, cell with vacuum): 29 s on 16 vCPUs (AMD EPYC).", "Together these used 2.2 vCPU-hours."]}}